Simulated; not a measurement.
{"case": "As in place of Si at the interface of TiC(111) on 4H-SiC(000-1)", "method": "The results below are calculated by density functional theory, and not measured. Each follows the name of its functional. The learned potential PET-MAD relaxed 79 starting structures. From its lowest and displacements of the best, r²SCAN in our DFT code (PAW, 500 eV, Gaussian smearing of 0.1 eV) relaxed 13 to 0.02 eV/Å on a shifted 4×4 k-mesh, and gave the listed sites' values on 8×8. The slab has a dipole correction. Its two ends are held, at the distance that PET-MAD's relaxation or else the clean cell gave, unless r²SCAN's stress across it was over 0.3 GPa and so reset that. HSE06, also in our DFT code, ran on the whole cell at r²SCAN's structures. Its value is its difference from r²SCAN on 5×5, added to r²SCAN's. Taking that on 4×4 instead moves the energies and shifts that are given by up to 0.04 eV. For 3 of HSE06's sites our DFT code warned that a state with a gap or unpaired electrons might lie lower, which wasn't pursued. Band edges are the bulk crystal's in the same functional, placed in the cell by the potential at its atoms. For the lower density, only each region's lowest site, and any undistorted rival of a distorted one, were relaxed again by r²SCAN in a wider cell, with spin where they had it and values on 3×3. The meshes leave a change of under about 0.03 eV between the densities unresolved. A site has spin only where a moment is given. Nothing has spin–orbit coupling.", "check_against_measurements": "Too few measurements were found to check this method on compounds: r²SCAN missed 5 measured shifts of the barrier, all but one by hydrogen at an unknown density, by 0.06 eV (root mean square), against 0.14 eV for guessing no change. At contacts on Si and Ge the same method failed its checks of both segregation energies and shifts. No measurement tested a segregation or partition energy at a contact on a compound, which site is lowest, the barriers themselves, or any value in HSE06 or at the lower density.", "numerical_checks": "In 24 cases at contacts, r²SCAN single points in VASP came within 0.08 eV of our DFT code's for one segregation energy each and any shift, and a finer k-mesh moved those by up to 0.04 eV. A longer search found no lower site for that energy but for a form of Se in Si that only a dense sheet can take. A slab thinner by a fifth moved four dopants' energies at one contact by up to 0.07 eV from the semiconductor's interior and 0.13 eV from the metal's.", "limits": "This is one ordered interface at 0 K, with one dopant atom in each cell. It has no steps, dislocations, vacancies, clusters or second phases, which can dominate a real sample, and nothing tests whether so much of the dopant would dissolve.", "interface": "Calculated figures here are r²SCAN's, unless another method is named. TiC (rock salt, space group Fm-3m, with a = 4.33 Å before straining) is laid with its (111) face on 4H-SiC(000-1), and its [−1 0 1] direction along the semiconductor's [1 1 −2 0]. The semiconductor has r²SCAN's own lattice, and the contact is strained to fit it, by +0.6% both along that direction and across it. That leaves it under a mean tension of 2.2 GPa, which a relaxed film lacks. That stress lowers a dopant's energy inside the contact by about 0.07 eV for each 5 Å³ that it adds, and does the opposite for one that shrinks the crystal. This orientation was picked because it fits a small cell, and needn't be the one in which a real film grows. The 4H-SiC ends in a plane of 4 C. The next plane has 4 Ti, and the one over it 4 C. The bonds from the semiconductor to the contact, up to 1.2 times the sum of the covalent radii, are 12 C–Ti of 2.45 Å and 12 Si–Ti of 2.94 Å. The slab has 23 Å of the semiconductor under 16 Å of the contact. The contact's far face is held on the strained crystal's sites, and is bare. Hydrogen closes every bond of the semiconductor's far face. A thick or doped crystal would screen the semiconductor's polarisation, but this slab doesn't, so an electron's energy rises by 0.025 eV for each Å of depth. The learned potential PET-MAD searched over where the contact begins and how the two lie, and r²SCAN relaxed 3 of its lowest structures. The lowest of those was taken, with chemical potentials in the middle of their range. Short anneals with that potential then found no lower arrangement of the same atoms. The search may have missed a lower structure, and kept only abrupt ones, so any mixing or further reaction of the two crystals is left out. The structure wasn't compared with a measured one.", "definitions": "The segregation energy is that of the cell with As on the lowest site found at the interface, less that with it on the lowest found in one side's interior, both in place of Si. It is negative where the dopant prefers the interface, which reaches from about 4.2 Å under the boundary to 3.9 Å over it. The boundary is the height at which 4H-SiC, below, meets TiC. The energies in sites count from that lowest site at the interface. Every cell is neutral and has one dopant, so in an interior too the dopants form a sheet. Its carriers can pass to the other side, 1 to 2 nm away, so that reference isn't a bulk crystal's at a set Fermi level. The shift is the doped cell's barrier for electrons less the clean cell's, from the electrostatic potential at the deep atoms of each side, so that it includes any band bending in the first 1 to 2 nm. The barrier for holes changes by as much the other way. A barrier lies between the Fermi level and a band edge of bulk 4H-SiC, and is negative where the Fermi level is in that band. As was also tried in place of Ti, with DFT only where the potential put that near the lowest. Sites that replace different atoms are compared at the chemical potentials that the crystals SiC and TiC set. It wasn't tried in place of C or as an interstitial, where it may lie lower.", "warnings": ["Inside 4H-SiC the dopant trades some charge with TiC, which lowers that reference by an amount that depends on its depth and density.", "Some of these results are doubtful; see the notes after them."], "dopant_density_in_1e14_per_cm2": 3.05, "segregation_energy_eV": {"from the interior of 4H-SiC": {"r2SCAN": -0.15, "HSE06": -0.12}}, "electron_barrier_shift_eV": {"r2SCAN": -0.72, "HSE06": -0.71}, "lowest_site_at_the_interface": {"relaxed_in": "r2SCAN", "place": "the fourth atomic layer of 4H-SiC", "sort": "in place of Si", "height_over_the_boundary_A": -4.0, "neighbours": "4 C at 1.93 to 1.94 Å", "replaces_atom": 53}, "barriers_eV": {"r2SCAN": {"clean": {"for electrons": 0.42, "for holes": 2.18}, "doped": {"for electrons": -0.3, "for holes": 2.9}}, "HSE06": {"clean": {"for electrons": 0.42, "for holes": 2.72}, "doped": {"for electrons": -0.29, "for holes": 3.43}}}, "at_a_lower_density_in_r2SCAN": {"dopant_density_in_1e14_per_cm2": 0.76, "segregation_energy_eV": {"from the interior of 4H-SiC": -0.25}, "electron_barrier_shift_eV": -0.46, "neighbours_at_the_interface": "4 C at 1.92 to 1.93 Å"}, "sites": [{"relaxed_in": "r2SCAN", "place": "the interior of 4H-SiC", "sort": "in place of Si", "height_over_the_boundary_A": -14.1, "neighbours": "4 C at 1.94 Å", "replaces_atom": 38, "counts_as_the_interface": false, "energy_eV": {"r2SCAN": 0.15, "HSE06": 0.12}, "raises_the_upper_ends_levels_against_the_lowers_by_eV": {"r2SCAN": 1.04}}, {"relaxed_in": "r2SCAN", "place": "the interior of 4H-SiC", "sort": "in place of Si", "height_over_the_boundary_A": -11.6, "neighbours": "4 C at 1.93 to 1.94 Å", "replaces_atom": 49, "counts_as_the_interface": false, "energy_eV": {"r2SCAN": 0.21}, "raises_the_upper_ends_levels_against_the_lowers_by_eV": {"r2SCAN": 1.0}}, {"relaxed_in": "r2SCAN", "place": "the sixth atomic layer of 4H-SiC", "sort": "in place of Si", "height_over_the_boundary_A": -6.5, "neighbours": "4 C at 1.93 to 1.95 Å", "replaces_atom": 45, "counts_as_the_interface": false, "energy_eV": {"r2SCAN": 0.14}, "raises_the_upper_ends_levels_against_the_lowers_by_eV": {"r2SCAN": 0.83}}, {"relaxed_in": "r2SCAN", "place": "the fourth atomic layer of 4H-SiC", "sort": "in place of Si", "height_over_the_boundary_A": -4.0, "neighbours": "4 C at 1.93 to 1.94 Å", "replaces_atom": 53, "counts_as_the_interface": true, "energy_eV": {"r2SCAN": 0.0, "HSE06": 0.0}, "electron_barrier_shift_eV": {"r2SCAN": -0.72, "HSE06": -0.71}}, {"relaxed_in": "r2SCAN", "place": "the second atomic layer of 4H-SiC", "sort": "in place of Si", "height_over_the_boundary_A": -1.5, "neighbours": "4 C at 1.93 to 1.99 Å and 3 Ti at 3.03 Å", "replaces_atom": 51, "counts_as_the_interface": true, "energy_eV": {"r2SCAN": 0.03, "HSE06": 0.06}, "electron_barrier_shift_eV": {"r2SCAN": -0.49, "HSE06": -0.48}}], "change_in_an_electrons_potential_energy": {"about": "In r²SCAN, with the dopant on that lowest site: the median over the other atoms in slices of 4 Å, against the deep atoms of 4H-SiC.", "height_over_the_boundary_A": [-24, -22, -18, -15, -10, -6, -2, 2, 6, 10, 14, 17], "eV": [0.0, 0.0, 0.0, -0.01, -0.04, -0.1, 0.43, 0.76, 0.74, 0.72, 0.72, 0.72]}, "structures": {"about": "Cartesian positions in Å, both relaxed in r²SCAN. The doped one has the lowest site at the interface, and began from PET-MAD's relaxed structure. Atoms count from 1.", "cell": [[6.1552, 0.0, 0.0], [3.0776, 5.3306, 0.0], [0.0, 0.0, 55.5442]], "boundary_z": 32.15, "held_atoms": [6, 7, 14, 15, 22, 23, 30, 31, 33, 34, 35, 36, 118, 119, 125, 126, 132, 133, 139, 140], "clean": ["Si 9.221 5.322 15.537", "C 9.221 5.321 13.645", "Si 4.604 0.879 13.018", "C 4.604 0.879 11.133", "Si 3.065 1.767 10.498", "C 3.064 1.767 8.605", "Si 4.603 0.878 7.989", "C 4.605 0.880 16.171", "Si 7.683 2.657 15.537", "C 7.682 2.656 13.645", "Si 6.143 3.545 13.018", "C 6.142 3.544 11.133", "Si 4.604 4.432 10.498", "C 4.603 4.432 8.604", "Si 6.142 3.543 7.989", "C 6.144 3.545 16.171", "Si 6.144 5.322 15.537", "C 6.143 5.321 13.645", "Si 1.527 0.879 13.018", "C 1.526 0.879 11.133", "Si 6.142 1.767 10.498", "C 6.142 1.767 8.605", "Si 1.525 0.878 7.989", "C 1.528 0.880 16.171", "Si 4.605 2.657 15.537", "C 4.604 2.656 13.645", "Si 3.065 3.545 13.018", "C 3.065 3.544 11.133", "Si 7.681 4.432 10.498", "C 7.681 4.432 8.604", "Si 3.064 3.543 7.989", "C 3.066 3.545 16.171", "H 4.603 0.879 6.500", "H 6.142 3.544 6.500", "H 1.525 0.878 6.500", "H 3.064 3.544 6.500", "C 3.067 1.769 18.684", "Si 4.606 0.880 18.057", "C 4.606 4.434 18.684", "Si 6.145 3.545 18.056", "C 6.145 1.769 18.684", "Si 1.528 0.880 18.056", "C 7.683 4.434 18.684", "Si 3.067 3.545 18.057", "Si 9.224 5.324 25.614", "C 9.223 5.323 23.723", "Si 4.607 0.881 23.095", "C 4.606 0.881 21.210", "Si 3.068 1.769 20.576", "C 4.610 0.883 31.307", "Si 3.072 1.772 30.651", "C 3.070 1.770 28.759", "Si 4.608 0.882 28.135", "C 4.608 0.882 26.249", "Ti 7.701 2.667 32.985", "C 3.080 1.777 34.070", "Ti 6.160 3.555 35.390", "C 7.698 2.666 36.597", "Ti 4.620 4.443 37.843", "Si 7.685 2.658 25.614", "C 7.685 2.658 23.723", "Si 6.146 3.546 23.095", "C 6.145 3.546 21.210", "Si 4.606 4.434 20.576", "C 6.149 3.548 31.307", "Si 4.611 4.437 30.651", "C 4.608 4.436 28.759", "Si 6.147 3.547 28.135", "C 6.147 3.547 26.249", "Ti 9.239 5.333 32.985", "C 4.619 4.442 34.070", "Ti 4.621 0.890 35.390", "C 9.237 5.331 36.598", "Ti 3.081 1.778 37.843", "Si 6.146 5.324 25.614", "C 6.146 5.323 23.723", "Si 1.529 0.881 23.095", "C 1.529 0.881 21.210", "Si 6.145 1.769 20.576", "C 1.532 0.883 31.308", "Si 6.150 1.772 30.651", "C 6.147 1.770 28.759", "Si 1.531 0.882 28.135", "C 1.530 0.882 26.249", "Ti 4.623 2.668 32.985", "C 6.158 1.777 34.070", "Ti 3.082 3.555 35.390", "C 4.620 2.666 36.597", "Ti 7.697 4.443 37.843", "Si 4.608 2.658 25.614", "C 4.607 2.658 23.723", "Si 3.068 3.546 23.095", "C 3.068 3.546 21.210", "Si 7.684 4.434 20.576", "C 3.071 3.548 31.308", "Si 7.689 4.437 30.651", "C 7.686 4.436 28.759", "Si 3.070 3.547 28.135", "C 3.069 3.547 26.249", "Ti 6.162 5.333 32.985", "C 7.697 4.442 34.070", "Ti 1.543 0.890 35.390", "C 6.159 5.331 36.597", "Ti 6.159 1.778 37.843", "C 1.540 0.888 39.093", "Ti 4.616 2.664 40.321", "C 3.079 3.554 39.093", "Ti 6.155 5.329 40.321", "C 4.618 0.888 39.093", "Ti 7.694 2.664 40.321", "C 6.157 3.554 39.093", "Ti 9.232 5.329 40.321", "C 6.152 1.774 41.585", "Ti 3.070 3.548 42.807", "C 4.608 2.660 44.081", "Ti 7.678 4.432 45.299", "C 3.065 3.546 46.578", "Ti 6.136 5.319 47.799", "C 7.675 4.431 49.044", "C 7.691 4.440 41.585", "Ti 1.531 0.883 42.807", "C 6.147 5.325 44.081", "Ti 6.139 1.767 45.299", "C 1.526 0.881 46.578", "Ti 4.597 2.654 47.799", "C 6.136 1.766 49.044", "C 3.075 1.774 41.585", "Ti 6.147 3.548 42.807", "C 7.685 2.660 44.081", "Ti 4.600 4.432 45.299", "C 6.142 3.546 46.578", "Ti 9.214 5.319 47.799", "C 4.597 4.431 49.044", "C 4.614 4.440 41.585", "Ti 4.608 0.883 42.807", "C 9.224 5.325 44.081", "Ti 3.061 1.767 45.299", "C 4.604 0.881 46.577", "Ti 7.675 2.654 47.799", "C 3.059 1.766 49.044"], "doped": ["Si 9.225 5.323 15.470", "C 9.223 5.322 13.580", "Si 4.606 0.880 12.953", "C 4.605 0.879 11.068", "Si 3.066 1.768 10.434", "C 3.064 1.767 8.542", "Si 4.603 0.878 7.926", "C 4.609 0.881 16.104", "Si 7.686 2.658 15.470", "C 7.684 2.657 13.580", "Si 6.145 3.545 12.953", "C 6.144 3.545 11.068", "Si 4.605 4.433 10.434", "C 4.603 4.432 8.542", "Si 6.142 3.544 7.926", "C 6.148 3.546 16.105", "Si 6.147 5.323 15.470", "C 6.145 5.322 13.580", "Si 1.529 0.880 12.953", "C 1.527 0.879 11.068", "Si 6.144 1.768 10.434", "C 6.142 1.767 8.542", "Si 1.525 0.878 7.926", "C 1.531 0.881 16.105", "Si 4.608 2.658 15.470", "C 4.607 2.657 13.580", "Si 3.068 3.545 12.953", "C 3.066 3.545 11.068", "Si 7.682 4.433 10.434", "C 7.681 4.432 8.542", "Si 3.064 3.543 7.926", "C 3.070 3.546 16.105", "H 4.603 0.879 6.437", "H 6.142 3.544 6.437", "H 1.525 0.879 6.437", "H 3.064 3.544 6.437", "C 3.072 1.770 18.616", "Si 4.611 0.882 17.988", "C 4.611 4.436 18.617", "Si 6.149 3.547 17.989", "C 6.150 1.771 18.616", "Si 1.533 0.882 17.989", "C 7.689 4.436 18.616", "Si 3.072 3.547 17.989", "Si 9.252 5.318 25.536", "C 9.230 5.325 23.652", "Si 4.613 0.883 23.025", "C 4.612 0.883 21.142", "Si 3.073 1.772 20.506", "C 4.621 0.889 31.232", "Si 3.076 1.783 30.659", "C 3.046 1.801 28.719", "As 4.619 0.887 28.083", "C 4.620 0.887 26.141", "Ti 7.702 2.668 33.017", "C 3.087 1.779 34.076", "Ti 6.165 3.558 35.403", "C 7.702 2.668 36.608", "Ti 4.625 4.446 37.853", "Si 7.696 2.663 25.550", "C 7.690 2.660 23.656", "Si 6.153 3.548 23.023", "C 6.151 3.548 21.141", "Si 4.612 4.436 20.507", "C 6.159 3.556 31.257", "Si 4.622 4.443 30.636", "C 4.623 4.443 28.705", "Si 6.148 3.559 28.072", "C 6.159 3.553 26.184", "Ti 9.244 5.331 33.012", "C 4.625 4.445 34.079", "Ti 4.626 0.892 35.402", "C 9.241 5.334 36.608", "Ti 3.086 1.780 37.853", "Si 6.139 5.318 25.535", "C 6.152 5.325 23.652", "Si 1.535 0.885 23.022", "C 1.534 0.883 21.141", "Si 6.151 1.771 20.505", "C 1.544 0.887 31.257", "Si 6.168 1.782 30.660", "C 6.194 1.797 28.719", "Si 1.542 0.875 28.072", "C 1.542 0.888 26.184", "Ti 4.624 2.672 33.012", "C 6.162 1.779 34.076", "Ti 3.088 3.558 35.404", "C 4.625 2.668 36.608", "Ti 7.703 4.446 37.853", "Si 4.618 2.683 25.536", "C 4.613 2.661 23.652", "Si 3.073 3.548 23.022", "C 3.073 3.548 21.140", "Si 7.690 4.436 20.506", "C 3.086 3.556 31.259", "Si 7.701 4.434 30.660", "C 7.702 4.399 28.719", "Si 3.096 3.561 28.071", "C 3.081 3.553 26.184", "Ti 6.160 5.331 33.012", "C 7.702 4.446 34.077", "Ti 1.549 0.892 35.404", "C 6.164 5.334 36.608", "Ti 6.164 1.780 37.852", "C 1.545 0.890 39.101", "Ti 4.620 2.666 40.327", "C 3.083 3.556 39.101", "Ti 6.159 5.331 40.327", "C 4.622 0.890 39.101", "Ti 7.697 2.666 40.327", "C 6.161 3.556 39.101", "Ti 9.236 5.331 40.327", "C 6.155 1.776 41.592", "Ti 3.072 3.550 42.811", "C 4.610 2.661 44.085", "Ti 7.679 4.433 45.301", "C 3.065 3.547 46.580", "Ti 6.136 5.320 47.799", "C 7.675 4.431 49.044", "C 7.694 4.441 41.592", "Ti 1.533 0.884 42.811", "C 6.149 5.326 44.085", "Ti 6.140 1.768 45.301", "C 1.527 0.881 46.580", "Ti 4.597 2.654 47.799", "C 6.136 1.766 49.044", "C 3.078 1.776 41.592", "Ti 6.150 3.550 42.811", "C 7.687 2.661 44.085", "Ti 4.601 4.433 45.301", "C 6.143 3.547 46.580", "Ti 9.214 5.320 47.799", "C 4.597 4.431 49.044", "C 4.617 4.441 41.592", "Ti 4.611 0.884 42.811", "C 9.226 5.326 44.085", "Ti 3.062 1.768 45.300", "C 4.604 0.881 46.580", "Ti 7.675 2.654 47.799", "C 3.059 1.766 49.044"]}, "notes_on_the_results": {"warnings": ["In r²SCAN a site in the second atomic layer of 4H-SiC is only 0.03 eV over the interface's lowest and gives a shift of −0.49 eV, so the shift hangs on which is taken.", "In r²SCAN the Fermi level of the doped cell lies at or past a band edge of 4H-SiC. Carriers then limit the shift, which depends on the method's gap and the slab's thickness.", "In HSE06 the Fermi level of the doped cell lies at or past a band edge of 4H-SiC. Carriers then limit the shift, which depends on the method's gap and the slab's thickness.", "The clean cell has a built-in field, so its band edges are followed to the boundary, and in r²SCAN its barriers change by 0.02 eV for each Å by which that is placed differently."]}, "run_times": ["r²SCAN relaxation in our DFT code, 15 runs (140 atoms): 118 to 512 s each on 16 vCPUs (AMD EPYC).", "search of the dopant's sites with the learned potential PET-MAD (140 atoms): 250 s on 16 vCPUs (AMD EPYC).", "r²SCAN single point in our DFT code, 20 runs (140 atoms): 60 to 1,332 s each on 16 vCPUs (AMD EPYC).", "r²SCAN single point in our DFT code (140 atoms): 6,272 s on 16 vCPUs (AMD EPYC).", "HSE06 single point in our DFT code, 8 runs (140 atoms): 245 to 655 s each on 32 vCPUs (AMD EPYC).", "HSE06 single point in our DFT code, 3 runs (140 atoms): 1,456 to 2,393 s each on 60 vCPUs (Intel Xeon).", "HSE06 single point in our DFT code, 3 runs (140 atoms): 282 to 404 s each on 16 vCPUs (AMD EPYC).", "r²SCAN relaxation in our DFT code, 3 runs (560 atoms): 181 to 1,037 s each on 32 vCPUs (AMD EPYC).", "r²SCAN single point in our DFT code, 2 runs (560 atoms): 313 to 882 s each on 32 vCPUs (AMD EPYC).", "run in our DFT code that needed a larger machine (560 atoms): 1,653 s on 32 vCPUs (AMD EPYC).", "r²SCAN single point in our DFT code (560 atoms): 991 s on 60 vCPUs (Intel Xeon).", "r²SCAN band edges of a bulk crystal in our DFT code, 2 runs (8 atoms): 7 s each on 16 vCPUs (AMD EPYC).", "HSE06 band edges of a bulk crystal in our DFT code (8 atoms): 13 s on 16 vCPUs (AMD EPYC)."]}